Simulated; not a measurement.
{"formula": "Y3Mg3RhAl2", "space_group": "P-62m", "property": "plasma frequency and Fermi velocity", "method": {"name": "r²SCAN", "program": "The DFT code and BoltzTraP2 26.3.1", "known_error": "In our tests on 28 metals, its plasma frequencies missed the measured ones by 13% in the median and were mostly too high, most of all in the magnets Fe and FeSn, at 1.7 and 2.6 times the measured."}, "notes": ["BoltzTraP2 interpolated the bands from 592 irreducible k-points. The sums over the Fermi surface are at 300 K, without spin–orbit coupling. The plasma frequency is Drude's, unscreened. All electrons are taken to have one mean free path λ, which isn't calculated. Correlations that make electrons heavier are left out."], "values": {"plasma_frequency_eV": 3.3, "rms_fermi_velocity_1e5_m_per_s": 3.37, "resistivity_times_mean_free_path_1e-16_ohm_m2": 16.7, "lowest_plasma_frequency_eV": 3.07, "highest_plasma_frequency_eV": 3.73, "resistivity_times_mean_free_path_along_best_axis_1e-16_ohm_m2": 12.9, "resistivity_times_mean_free_path_along_worst_axis_1e-16_ohm_m2": 19.6}, "structure": {"cell": {"a": 7.367, "c": 4.371}, "sites": [["Y", "3f", 0.4032, 0, 0], ["Mg", "3g", 0.7659, 0, 0.5], ["Rh", "1a", 0, 0, 0], ["Al", "2d", "1/3", "2/3", 0.5]], "relaxed_in": "r²SCAN", "starting_structure": "a calculated one from the Open Quantum Materials Database"}, "ground_state": {"method": "r²SCAN", "program": "dft", "energy_above_hull_meV_per_atom": 53, "magnetic_order": "none"}, "notes_on_the_results": {"notes": ["The plasma frequency is 3.07 eV in the ab plane and 3.73 along c, with a root mean square of 3.30. On their own k-mesh, these sums have 0.84 states per eV and atom at the Fermi level.", "The resistivity times λ is 19.6 × 10⁻¹⁶ Ω m² in the ab plane and 12.9 along c, with a harmonic mean of 16.7."]}, "run_times": {"this_property": ["r²SCAN single point with band energies, 2 runs (9 atoms, 243 k-points): 13 s (bands at 48 k-points) and 18 s (bands at 96 k-points) on 4 vCPUs (AMD EPYC).", "r²SCAN single point with band energies, 5 runs (9 atoms, 243 k-points): from 11 s (bands at 231 k-points) to 18 s (bands at 592 k-points) on 16 vCPUs (AMD EPYC), summing to 77 s.", "BoltzTraP2, band interpolation and Boltzmann transport, 4 runs (9 atoms, 6 bands): from 3 s (48 irreducible k-points) to 6 s (592 irreducible k-points) on 4 vCPUs (Intel Xeon), summing to 16 s.", "Together these used 24 vCPU-minutes."]}}